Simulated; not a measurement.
{"material": "Ru(0001) on Si₃N₄(10−10) (β-silicon nitride structure)", "family": "metal films on covalent crystals", "design": {"metal": "Ru(0001)", "substrate": "Si3N4(10-10)"}, "interface": "Ru(0001) on Si₃N₄(10−10) (β-silicon nitride structure)", "metal_structure": "hcp", "model": "A clean film on a clean face, at 0 K. It is strained to a common cell with at least six of its atoms to a layer, and never to a smaller one or a multiple of that, even where the two lattices match, so it usually meets the face at many different sites. The work of adhesion is the work to part them, or twice the metal's surface energy if that is less. The contact angle follows from it by the Young–Dupré equation.", "method": "r²SCAN+rVV10 with PAW at 450 eV, in the DFT code. The learned potential PET-MAD searched for the face's reconstruction and the film's placing, and DFT relaxed the lowest that it found, with the ceramic's lower half held and the film's outer layers rigid. There is no dipole correction. Each material's crystal and surface energy, and an insulator's band edges, were calculated once beforehand, and aren't among this design's timed runs.", "check_against_measurements": {"summary": "This method failed its check. The work of adhesion was compared with published wetting, mostly read at second hand. Nearly all is of liquid drops, whose works were divided by 0.78, the median ratio of the liquids' measured tensions to the calculated surface energies. On 27 pairs, changes were 0.65 J/m² off, where 0.45 was allowed and predicting none gives 0.61, and the values were 0.7 J/m² too high on average, perhaps because the measured faces were oxidised. Changes of metal on one crystal were 0.44 off, against 0.70, and changes of crystal 0.92, against 0.36. The angle was not scored, and the height and the barrier are unchecked. Only six of the listed crystals were compared, and no film of Sb, Bi or a compound.", "properties": {}}, "work_of_adhesion_J_per_m2": 2.77, "work_to_part_J_per_m2": 2.77, "work_to_part_before_sides_relax_J_per_m2": 4.14, "work_to_part_by_PET_MAD_J_per_m2": 2.09, "contact_angle_degrees": 98, "metal_surface_energy_J_per_m2": 3.24, "ceramic_surface_energy_mean_of_both_faces_J_per_m2": 2.86, "first_layer_above_highest_ceramic_atom_angstrom": 1.93, "first_layer_to_nearest_ceramic_atom": {"Ru–Si": {"least_angstrom": 2.26, "mean_angstrom": 2.79}, "Ru–N": {"least_angstrom": 2.1, "mean_angstrom": 2.55}}, "in_the_top_angstrom_of_a_cell_of_the_bare_face": "3 N and 3 Si", "area_angstrom2": 88.2, "film_principal_strains": [0.0247, -0.0228], "angle_as_laid_between_film_shortest_in_plane_bond_and_face_shortest_repeat_degrees": 23.6, "k_mesh": [3, 3, 1], "electron_barrier_with_HSE06_edges_eV": 3.53, "ceramic_HSE06_gap_on_its_mesh_eV": 5.77, "barrier_range_over_the_middle_atoms_eV": 0.87, "barrier_definition": "The bulk's HSE06 conduction edge, lined up on the electrostatic potential at the slab's middle atoms, less the slab's r²SCAN+rVV10 Fermi level. The range is the span of those atoms' line-ups. That span is between single sites of a thin, relaxed slab, and isn't the mean's error. In 173 test designs the innermost atoms alone moved the mean by at most about 0.25 eV.", "bulk_HSE06_and_r2SCAN_edges_seconds_on_16_CPUs": 40, "structure_relaxed_by_PET_MAD": {"cell_angstrom": [[-7.595, 5.808, 0.0], [-7.595, -5.808, 0.0], [0.0, 0.0, 30.755]], "elements": ["Si", "Si", "Si", "Si", "N", "N", "N", "N", "N", "N", "N", "N", "N", "N", "N", "N", "Si", "Si", "Si", "Si", "Si", "Si", "Si", "Si", "N", "N", "N", "N", "N", "N", "N", "N", "Si", "Si", "Si", "Si", "Si", "Si", "Si", "Si", "N", "N", "N", "N", "N", "N", "N", "N", "N", "N", "N", "N", "Si", "Si", "Si", "Si", "Si", "Si", "Si", "Si", "N", "N", "N", "N", "N", "N", "N", "N", "N", "N", "N", "N", "Si", "Si", "Si", "Si", "Si", "Si", "Si", "Si", "N", "N", "N", "N", "N", "N", "N", "N", "Si", "Si", "Si", "Si", "Si", "Si", "Si", "Si", "N", "N", "N", "N", "N", "N", "N", "N", "N", "N", "N", "N", "Si", "Si", "Si", "Si", "Ru", "Ru", "Ru", "Ru", "Ru", "Ru", "Ru", "Ru", "Ru", "Ru", "Ru", "Ru", "Ru", "Ru", "Ru", "Ru", "Ru", "Ru", "Ru", "Ru", "Ru", "Ru", "Ru", "Ru", "Ru", "Ru", "Ru", "Ru", "Ru", "Ru", "Ru", "Ru", "Ru", "Ru", "Ru", "Ru", "Ru", "Ru", "Ru", "Ru", "Ru", "Ru", "Ru", "Ru", "Ru", "Ru", "Ru", "Ru", "Ru", "Ru", "Ru", "Ru", "Ru", "Ru", "Ru", "Ru"], "positions_angstrom": [[-6.897, 3.63, 6.013], [-6.897, 0.726, 6.013], [-6.897, -5.082, 6.013], [-6.897, -2.178, 6.013], [-10.948, -0.727, 5.623], [-3.353, 2.177, 5.623], [-10.948, 2.177, 5.623], [-3.353, -0.727, 5.623], [-13.818, -0.726, 5.5], [-6.223, 2.178, 5.5], [-6.223, -3.63, 5.5], [-6.223, -0.726, 5.5], [-8.542, -2.178, 6.26], [-8.542, -5.082, 6.26], [-8.542, 0.726, 6.26], [-8.542, 3.63, 6.26], [-9.547, -0.726, 6.452], [-9.547, -3.63, 6.452], [-9.547, 2.178, 6.452], [-1.952, -0.726, 6.452], [-12.309, -0.726, 6.474], [-4.714, 2.178, 6.474], [-12.309, 2.178, 6.474], [-4.714, -0.726, 6.474], [-5.263, 3.63, 7.446], [-5.263, 0.726, 7.446], [-12.858, 0.726, 7.446], [-5.263, -2.178, 7.446], [-9.944, -0.726, 8.165], [-9.944, -3.63, 8.165], [-9.944, 2.178, 8.165], [-2.349, -0.726, 8.165], [-10.021, -2.178, 9.063], [-2.426, 0.726, 9.063], [-10.021, 0.726, 9.063], [-10.021, 3.63, 9.063], [-5.419, 3.63, 9.233], [-5.419, 0.726, 9.233], [-13.014, 0.726, 9.233], [-5.419, -2.178, 9.233], [-13.874, -0.726, 9.655], [-6.279, 2.178, 9.655], [-6.279, -3.63, 9.655], [-6.279, -0.726, 9.655], [-8.632, -2.178, 10.09], [-1.037, 0.726, 10.09], [-8.632, 0.726, 10.09], [-8.632, 3.63, 10.09], [-11.47, -2.178, 10.01], [-3.875, 0.726, 10.01], [-11.47, 0.726, 10.01], [-3.875, -2.178, 10.01], [-7.807, -0.726, 10.495], [-7.807, -3.63, 10.495], [-7.807, 2.178, 10.495], [-7.807, 5.082, 10.495], [-11.226, -2.179, 11.736], [-3.63, 0.725, 11.734], [-11.229, 0.72, 11.734], [-3.631, -2.179, 11.735], [-7.604, -0.72, 12.205], [-7.604, -3.632, 12.195], [-7.604, 2.184, 12.217], [-7.615, 5.078, 12.214], [-10.404, -0.726, 12.236], [-10.405, -3.632, 12.237], [-10.412, 2.173, 12.236], [-2.816, -0.726, 12.246], [-5.201, 3.628, 12.453], [-5.201, 0.728, 12.441], [-12.802, 0.708, 12.441], [-5.206, -2.178, 12.435], [-13.641, -0.738, 12.904], [-6.03, 2.176, 12.905], [-6.032, -3.639, 12.866], [-6.034, -0.722, 12.885], [-8.985, -0.718, 13.253], [-8.979, -3.632, 13.245], [-8.994, 2.174, 13.26], [-1.399, -0.733, 13.272], [-8.992, -2.178, 14.201], [-1.394, 0.735, 14.232], [-8.99, 0.729, 14.23], [-9.036, 3.616, 14.239], [-13.901, -0.749, 14.615], [-6.206, 2.167, 14.62], [-6.274, -3.644, 14.559], [-6.258, -0.713, 14.595], [-6.271, 3.616, 15.584], [-6.193, 0.716, 15.567], [-6.173, -5.08, 15.511], [-6.165, -2.193, 15.486], [-8.974, -2.177, 15.939], [-1.381, 0.752, 15.979], [-8.975, 0.721, 15.984], [-9.042, 3.617, 15.99], [-9.792, -0.75, 16.432], [-9.862, -3.596, 16.431], [-9.851, 2.131, 16.525], [-2.209, -0.681, 16.449], [-4.727, 3.621, 16.389], [-4.65, 0.685, 16.416], [-12.166, 0.707, 16.113], [-4.561, -2.182, 16.098], [-7.415, -2.245, 16.668], [-7.403, -5.009, 16.748], [-7.432, 0.757, 16.703], [-7.532, 3.631, 16.71], [-11.493, -0.706, 16.844], [-3.938, 2.184, 16.915], [-11.565, 2.173, 16.85], [-3.868, -0.813, 16.899], [-1.701, 0.138, 18.92], [-4.513, 0.624, 18.793], [-6.034, -1.531, 18.923], [-7.466, -3.559, 18.33], [-5.421, 3.171, 18.866], [-7.171, 0.998, 18.767], [-8.815, -1.038, 18.868], [-2.63, 2.659, 18.849], [-8.025, 3.518, 18.794], [-9.848, 1.553, 18.857], [-11.434, -0.61, 19.097], [-10.972, 3.952, 19.012], [-12.508, 1.861, 18.994], [-6.636, 5.688, 18.874], [-1.471, 1.712, 20.969], [-4.222, 2.172, 20.933], [-5.89, 0.101, 20.935], [-7.517, -2.006, 20.933], [-5.387, 4.682, 21.006], [-6.915, 2.551, 20.899], [-8.58, 0.518, 20.915], [-10.136, -1.627, 21.002], [-8.013, 5.045, 20.941], [-9.584, 2.985, 20.973], [-11.247, 0.966, 21.039], [-3.186, -0.282, 20.976], [-4.811, -2.402, 21.006], [-14.05, 1.337, 21.01], [-1.689, 0.211, 23.127], [-4.402, 0.626, 23.127], [-6.029, -1.448, 23.127], [-7.657, -3.522, 23.127], [-5.487, 3.115, 23.127], [-7.114, 1.041, 23.127], [-8.742, -1.033, 23.127], [-2.774, 2.7, 23.127], [-8.199, 3.53, 23.127], [-9.827, 1.456, 23.127], [-11.454, -0.618, 23.127], [-10.912, 3.945, 23.127], [-12.54, 1.871, 23.127], [-6.572, 5.604, 23.127], [-1.509, 1.732, 25.255], [-4.221, 2.147, 25.255], [-5.849, 0.073, 25.255], [-7.476, -2.001, 25.255], [-5.306, 4.636, 25.255], [-6.934, 2.562, 25.255], [-8.561, 0.488, 25.255], [-10.189, -1.586, 25.255], [-8.019, 5.051, 25.255], [-9.646, 2.977, 25.255], [-11.274, 0.903, 25.255], [-3.136, -0.342, 25.255], [-4.764, -2.416, 25.255], [-13.986, 1.318, 25.255]]}, "structure_relaxed_by_DFT": {"cell_angstrom": [[-7.595, 5.808, 0.0], [-7.595, -5.808, 0.0], [0.0, 0.0, 30.755]], "elements": ["Si", "Si", "Si", "Si", "N", "N", "N", "N", "N", "N", "N", "N", "N", "N", "N", "N", "Si", "Si", "Si", "Si", "Si", "Si", "Si", "Si", "N", "N", "N", "N", "N", "N", "N", "N", "Si", "Si", "Si", "Si", "Si", "Si", "Si", "Si", "N", "N", "N", "N", "N", "N", "N", "N", "N", "N", "N", "N", "Si", "Si", "Si", "Si", "Si", "Si", "Si", "Si", "N", "N", "N", "N", "N", "N", "N", "N", "N", "N", "N", "N", "Si", "Si", "Si", "Si", "Si", "Si", "Si", "Si", "N", "N", "N", "N", "N", "N", "N", "N", "Si", "Si", "Si", "Si", "Si", "Si", "Si", "Si", "N", "N", "N", "N", "N", "N", "N", "N", "N", "N", "N", "N", "Si", "Si", "Si", "Si", "Ru", "Ru", "Ru", "Ru", "Ru", "Ru", "Ru", "Ru", "Ru", "Ru", "Ru", "Ru", "Ru", "Ru", "Ru", "Ru", "Ru", "Ru", "Ru", "Ru", "Ru", "Ru", "Ru", "Ru", "Ru", "Ru", "Ru", "Ru", "Ru", "Ru", "Ru", "Ru", "Ru", "Ru", "Ru", "Ru", "Ru", "Ru", "Ru", "Ru", "Ru", "Ru", "Ru", "Ru", "Ru", "Ru", "Ru", "Ru", "Ru", "Ru", "Ru", "Ru", "Ru", "Ru", "Ru", "Ru"], "positions_angstrom": [[-6.897, 3.63, 6.013], [-6.897, 0.726, 6.013], [-6.897, -5.082, 6.013], [-6.897, -2.178, 6.013], [-10.948, -0.727, 5.623], [-3.353, 2.177, 5.623], [-10.948, 2.177, 5.623], [-3.353, -0.727, 5.623], [-13.818, -0.726, 5.5], [-6.223, 2.178, 5.5], [-6.223, -3.63, 5.5], [-6.223, -0.726, 5.5], [-8.542, -2.178, 6.26], [-8.542, -5.082, 6.26], [-8.542, 0.726, 6.26], [-8.542, 3.63, 6.26], [-9.547, -0.726, 6.452], [-9.547, -3.63, 6.452], [-9.547, 2.178, 6.452], [-1.952, -0.726, 6.452], [-12.309, -0.726, 6.474], [-4.714, 2.178, 6.474], [-12.309, 2.178, 6.474], [-4.714, -0.726, 6.474], [-5.263, 3.63, 7.446], [-5.263, 0.726, 7.446], [-12.858, 0.726, 7.446], [-5.263, -2.178, 7.446], [-9.944, -0.726, 8.165], [-9.944, -3.63, 8.165], [-9.944, 2.178, 8.165], [-2.349, -0.726, 8.165], [-10.021, -2.178, 9.063], [-2.426, 0.726, 9.063], [-10.021, 0.726, 9.063], [-10.021, 3.63, 9.063], [-5.419, 3.63, 9.233], [-5.419, 0.726, 9.233], [-13.014, 0.726, 9.233], [-5.419, -2.178, 9.233], [-13.874, -0.726, 9.655], [-6.279, 2.178, 9.655], [-6.279, -3.63, 9.655], [-6.279, -0.726, 9.655], [-8.632, -2.178, 10.09], [-1.037, 0.726, 10.09], [-8.632, 0.726, 10.09], [-8.632, 3.63, 10.09], [-11.47, -2.178, 10.01], [-3.875, 0.726, 10.01], [-11.47, 0.726, 10.01], [-3.875, -2.178, 10.01], [-7.807, -0.726, 10.495], [-7.807, -3.63, 10.495], [-7.807, 2.178, 10.495], [-7.807, 5.082, 10.495], [-11.219, -2.182, 11.734], [-3.621, 0.722, 11.732], [-11.221, 0.717, 11.734], [-3.624, -2.182, 11.734], [-7.602, -0.727, 12.202], [-7.604, -3.638, 12.193], [-7.604, 2.182, 12.212], [-7.616, 5.075, 12.21], [-10.397, -0.732, 12.235], [-10.397, -3.634, 12.237], [-10.403, 2.171, 12.23], [-2.806, -0.729, 12.242], [-5.203, 3.623, 12.422], [-5.201, 0.72, 12.411], [-12.803, 0.705, 12.416], [-5.206, -2.185, 12.411], [-13.637, -0.742, 12.883], [-6.025, 2.168, 12.884], [-6.03, -3.644, 12.855], [-6.028, -0.729, 12.871], [-8.978, -0.723, 13.257], [-8.972, -3.633, 13.253], [-8.99, 2.174, 13.262], [-1.393, -0.734, 13.278], [-8.974, -2.182, 14.213], [-1.398, 0.733, 14.236], [-8.99, 0.726, 14.222], [-9.032, 3.616, 14.243], [-13.902, -0.757, 14.582], [-6.198, 2.15, 14.587], [-6.288, -3.652, 14.54], [-6.242, -0.722, 14.573], [-6.231, 3.606, 15.54], [-6.157, 0.706, 15.54], [-6.126, -5.094, 15.478], [-6.108, -2.204, 15.461], [-8.895, -2.172, 15.956], [-1.327, 0.74, 15.986], [-8.93, 0.721, 15.972], [-8.992, 3.612, 16.0], [-9.714, -0.751, 16.454], [-9.786, -3.596, 16.46], [-9.802, 2.123, 16.532], [-2.154, -0.681, 16.487], [-4.643, 3.607, 16.242], [-4.598, 0.671, 16.366], [-12.083, 0.69, 15.966], [-4.477, -2.204, 15.97], [-7.322, -2.231, 16.69], [-7.338, -5.03, 16.736], [-7.391, 0.751, 16.673], [-7.467, 3.622, 16.689], [-11.459, -0.713, 16.772], [-3.904, 2.185, 16.877], [-11.542, 2.147, 16.794], [-3.85, -0.856, 16.87], [-1.703, 0.126, 18.843], [-4.514, 0.642, 18.754], [-6.096, -1.481, 18.832], [-7.506, -3.576, 18.385], [-5.473, 3.171, 18.815], [-7.166, 1.012, 18.747], [-8.856, -1.001, 18.812], [-2.636, 2.67, 18.778], [-8.055, 3.529, 18.798], [-9.852, 1.57, 18.808], [-11.464, -0.591, 19.025], [-11.004, 3.965, 18.962], [-12.505, 1.881, 18.919], [-6.649, 5.688, 18.789], [-1.492, 1.726, 20.88], [-4.251, 2.186, 20.872], [-5.904, 0.103, 20.863], [-7.54, -1.989, 20.876], [-5.38, 4.68, 20.923], [-6.936, 2.562, 20.862], [-8.592, 0.521, 20.868], [-10.19, -1.591, 20.923], [-8.045, 5.067, 20.887], [-9.633, 3.015, 20.927], [-11.29, 0.965, 20.964], [-3.19, -0.278, 20.906], [-4.837, -2.381, 20.934], [-14.062, 1.344, 20.91], [-1.714, 0.231, 23.016], [-4.427, 0.646, 23.016], [-6.054, -1.429, 23.016], [-7.682, -3.503, 23.016], [-5.512, 3.135, 23.016], [-7.139, 1.06, 23.016], [-8.767, -1.014, 23.016], [-2.799, 2.72, 23.016], [-8.224, 3.55, 23.016], [-9.852, 1.475, 23.016], [-11.479, -0.599, 23.016], [-10.937, 3.965, 23.016], [-12.564, 1.89, 23.016], [-6.597, 5.624, 23.016], [-1.533, 1.752, 25.144], [-4.246, 2.167, 25.144], [-5.873, 0.092, 25.144], [-7.501, -1.982, 25.144], [-5.331, 4.656, 25.144], [-6.958, 2.582, 25.144], [-8.586, 0.507, 25.144], [-10.214, -1.567, 25.144], [-8.044, 5.071, 25.144], [-9.671, 2.996, 25.144], [-11.298, 0.922, 25.144], [-3.161, -0.322, 25.144], [-4.788, -2.397, 25.144], [-14.011, 1.337, 25.144]]}, "run_times": ["search of a film's placings with PET-MAD (168 atoms): 205 s on 16 vCPUs (AMD EPYC).", "r²SCAN+rVV10 relaxation of a slab, 6 runs (56 to 168 atoms): 35 to 1,053 s each on 16 vCPUs (AMD EPYC).", "r²SCAN+rVV10 levels of a slab (168 atoms): 107 s on 16 vCPUs (AMD EPYC)."]}